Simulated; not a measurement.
{"formula": "RbNaRhCl6", "space_group": "P312", "property": "a calculation that gave no result", "of": {"calculation": "magnetocrystalline anisotropy", "settings": {"functional": "r2SCAN", "self-consistent": false}}, "method": {"name": "magnetocrystalline anisotropy, for the crystal as relaxed in r²SCAN+rVV10", "program": "dft"}, "notes": ["The remaining notes are on the crystal's structure and ground state.", "Without a U, the gap in r²SCAN+rVV10 of a compound with moments on an open d shell can be several times too narrow.", "r²SCAN+rVV10 can choose the wrong magnetic order, or give one to a crystal that really has none."], "caution": "The crystal's structure or ground state is in some doubt; see the notes after the results.", "structure": {"cell": {"a": 6.709, "c": 6.842}, "sites": [["Rb", "1a", 0, 0, 0], ["Na", "1d", "1/3", "2/3", 0.5], ["Rh", "1f", "2/3", "1/3", 0.5], ["Cl", "6l", 0.3875, 0.0471, 0.6963]], "relaxed_in": "r²SCAN+rVV10", "starting_structure": "a calculated one from the Alexandria database"}, "ground_state": {"method": "r²SCAN+rVV10", "program": "dft", "energy_above_hull_meV_per_atom": 99, "magnetic_order": "antiferromagnetic", "kind_of_order_is_decided_in_this_method": false}, "notes_on_the_results": {"notes": ["The anisotropy is not settled, since the spins' response to spin–orbit coupling could not be solved in second variation. Self-consistent runs, which don't need that response, weren't made.", "The remaining notes are on the crystal's structure and ground state.", "The magnetic order is undecided, since the lowest states are too close to rank with confidence.", "The Rh ions lie on a symmetry axis and, by a rough count from the net moment, may have their d level partly filled. Uniform strains that split it led to no clearly lower state, but no run started from a Jahn–Teller distortion that alternates from ion to ion. So r²SCAN+rVV10 could have missed a gap that needs such a distortion, or an order of the orbitals or charges.", "The ground state leaves out spin–orbit coupling, which is strong on Rh, and can change or remove the moments, and with them the order and any gap."]}, "run_times": {"this_calculation": ["r²SCAN single point with force-theorem magnetic anisotropy, stopped by an error (18 atoms, 75 k-points, spin-polarised): 2.8 min on 16 vCPUs (Intel Xeon).", "r²SCAN single point (18 atoms, 75 k-points, spin-polarised): 25 s on 16 vCPUs (Intel Xeon).", "pymatgen, Ewald sums of magnetic dipoles: 1 s on 4 vCPUs (AMD EPYC).", "Together these used 52 vCPU-minutes."]}}